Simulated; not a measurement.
{"formula": "RbSb", "space_group": "P2_12_12_1", "property": "an insulator's quasiparticle gap, with spin–orbit coupling", "method": {"name": "G₀W₀ with spin–orbit coupling, starting from the crystal as relaxed in r²SCAN+rVV10", "program": "dft", "run_in": "G₀W₀ with spin–orbit coupling", "as_run": ["G₀W₀ from r²SCAN, by the DFT code, on the structure that r²SCAN+rVV10 relaxed in the DFT code, with the screening's full dependence on frequency and without phonons. Each band edge is then moved as spin–orbit coupling moves it in r²SCAN."], "by_quantity": ["band gap, least direct gap: G₀W₀ from r²SCAN, plus r²SCAN's shift by spin–orbit coupling"], "in_general": "One step of many-body perturbation theory corrects the band edges, usually r²SCAN's. With elements beyond Ni, each then moves as spin–orbit coupling moves it in r²SCAN. Excitons and phonons are left out. On 23 heavy-atom crystals it missed measured gaps by 0.2 eV on average and 0.9 at worst, mostly too wide. Beyond those, CsF's was 0.8 too narrow. Copper's filled d levels make gaps about 1 eV too narrow, probably partly because our basis is incomplete. The DFT code calculates the quasiparticle levels, and r²SCAN's with and without the coupling. Our own scripts extrapolate the first in plane waves and k-points, interpolate them onto the crystal's denser bands, and add the coupling's effect.", "caveats": ["No parameter was fitted to measurement, but r²SCAN is G₀W₀'s usual start here because it came nearest to measured gaps in tests, which may have included this crystal."]}, "notes": ["G₀W₀ from r²SCAN, by the DFT code, on the structure that r²SCAN+rVV10 relaxed in the DFT code, with the screening's full dependence on frequency and without phonons. Each band edge is then moved as spin–orbit coupling moves it in r²SCAN."], "structure": {"cell": {"a": 7.188, "b": 7.288, "c": 12.781}, "sites": [["Rb", "4a", 0.0909, 0.101, 0.4177], ["Rb", "4a", 0.1756, 0.3388, 0.7844], ["Sb", "4a", 0.0891, 0.554, 0.533], ["Sb", "4a", 0.177, 0.1694, 0.1214]], "relaxed_in": "r²SCAN+rVV10", "starting_structure": "a measured one from the Crystallography Open Database"}, "values": {"band_gap_by_G₀W₀_plus_r²SCAN's_shift_by_spin–orbit_coupling_in_eV": 1.41, "least_direct_gap_by_G₀W₀_plus_r²SCAN's_shift_by_spin–orbit_coupling_in_eV": 1.41, "excess_of_the_least_direct_gap_over_the_band_gap_by_G₀W₀_plus_r²SCAN's_shift_by_spin–orbit_coupling_in_eV": 0}, "notes_on_the_results": {"notes": ["Band gap in G₀W₀, with spin–orbit coupling: 1.41 eV, direct, at Γ. Without the coupling the band gap is 1.44 eV. The steps and the error that follow are of that gap.", "In r²SCAN without rVV10, G₀W₀'s two edge states lie 0.86 eV apart. With bare exact exchange in place of r²SCAN's exchange and correlation they would lie 5.3 eV apart, so screening takes back 3.8 eV. The quasiparticles' weights Z are 0.73 at the top and 0.76 at the bottom.", "Convergence: 18 k-points, with the screening and the empty bands cut off at 100 eV, give an unconverged 1.42 eV. Extrapolating the mesh, from 8 and 18 points, changes that by 0.00 eV. Extrapolating the basis, by runs with harder PAW files and cutoffs of up to 260 eV on a coarser mesh, and by a remainder that is fitted to higher cutoffs in small cells, changes it by +0.02 eV. The numerical error is about ±0.05 eV, mostly from the basis."], "on_the_method": {"caveats": ["The numerical error is about ±0.05 eV, mostly from the basis."], "uncertainty_of_the_calculation": {"band gap": "0.05 eV"}}}, "run_times": {"this_calculation": ["G₀W₀@r²SCAN quasiparticle energies with their ground state, 2 runs (16 atoms): 63 s (8 k-points, 1,616 bands, 100 eV screening cutoff) and 3.3 min (2 k-points, 3,342 bands, 165 eV screening cutoff) on 16 vCPUs.", "G₀W₀@r²SCAN quasiparticle energies with their ground state, 2 runs (16 atoms): 3.5 min (18 k-points, 1,616 bands, 100 eV screening cutoff) and 4.7 min (2 k-points, 6,494 bands, 260 eV screening cutoff) on 60 vCPUs (AMD EPYC).", "G₀W₀@r²SCAN quasiparticle energies with their ground state, 2 runs (16 atoms, 2 k-points): 56 s (1,616 bands, 100 eV screening cutoff) and 2.0 min (1,756 bands, 105 eV screening cutoff) on 4 vCPUs (Intel Xeon).", "r²SCAN+rVV10 single point with band energies (16 atoms, 36 k-points, bands at 7 k-points): 16 s on 16 vCPUs (Intel Xeon).", "r²SCAN+rVV10 single point with band energies (16 atoms, 36 k-points, bands at 2 k-points): 29 s on 4 vCPUs (Intel Xeon).", "r²SCAN single point, 2 runs (16 atoms): 29 s (18 k-points) and 45 s (72 k-points) on 4 vCPUs (Intel Xeon).", "r²SCAN single point with band energies (16 atoms, 36 k-points, bands at 72 k-points): 59 s on 16 vCPUs (Intel Xeon).", "r²SCAN single point with band energies, 2 runs (16 atoms, 36 k-points): 28 s (bands at 2 k-points) and 30 s (bands at 4 k-points) on 4 vCPUs (Intel Xeon).", "r²SCAN+SOC single point with band energies (16 atoms, 24 k-points, with a search for the band edges over many further k-points): 36 s on 16 vCPUs (AMD EPYC).", "Together these used 10 vCPU-hours."]}}